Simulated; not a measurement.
{"formula": "Ca2GeSe4", "space_group": "P2_1", "property": "spin–orbit splittings at the band edges", "method": {"name": "r²SCAN with spin–orbit coupling", "program": "dft", "known_error": "In our tests on 11 semiconductors with no atom heavier than tellurium, r²SCAN's split-off energies were typically 5% under the measured ones (in Carrier and Wei, arXiv:cond-mat/0403409), while its gaps are usually too narrow, and its spin splittings have had only one test against measurement (Sakano et al., arXiv:1205.3005)."}, "notes": ["The bands, and so the gap, were made self-consistent with spin–orbit coupling, with no atom moved.", "Coordinates of k are in the reciprocal axes of the conventional cell.", "The remaining notes are on the crystal's structure and ground state.", "The gap in r²SCAN+rVV10 is typically 20 to 30% too narrow, by our tests."], "caution": "The crystal's structure or ground state is in some doubt; see the notes after the results.", "structure": {"cell": {"a": 6.794, "b": 7.039, "c": 7.92, "beta": 107.35}, "sites": [["Ca", "2a", 0.2267, 0, 0.0559], ["Ca", "2a", 0.2432, 0.0226, 0.5604], ["Ge", "2a", 0.2372, 0.4642, 0.8097], ["Se", "2a", 0.0229, 0.7289, 0.2616], ["Se", "2a", 0.0268, 0.7361, 0.7545], ["Se", "2a", 0.4335, 0.3992, 0.1012], ["Se", "2a", 0.4346, 0.4162, 0.6151]], "relaxed_in": "r²SCAN+rVV10", "starting_structure": "a calculated one from the Open Quantum Materials Database"}, "values": {"r²SCAN_gap_without_the_coupling_eV": 1.9, "r²SCAN_gap_with_the_coupling_eV": 1.81, "valence_top_at": "near k = (0.04, 0, 0.04)", "conduction_bottom_at": "Γ", "valence_spin_splitting_meV": 39, "valence_spin_splitting_coefficient_α_eV_Å": 0.46, "conduction_spin_splitting_meV": 0, "conduction_spin_splitting_coefficient_α_eV_Å": "under 0.05"}, "ground_state": {"method": "r²SCAN+rVV10", "program": "dft", "energy_above_hull_meV_per_atom": 58, "magnetic_order": "none"}, "notes_on_the_results": {"notes": ["Without the coupling, neither edge is a threefold level that lies clear of the other bands, so no split-off energy is given.", "Spins at the valence edge: the band's two branches lie 39 meV apart. The edge lies 0.061 Å⁻¹ from Γ, where time reversal makes them meet, and 8.1 meV higher than the band there. Near Γ they part by 2αk, with a linear coefficient α of 0.46 eV Å roughly along [3 0 1] and next to nothing across it. The spins keep mostly to one axis, roughly along [1 0 3]. Their component along it makes up 100% of their squared length, with each direction of k weighted by its splitting squared. Rashba's pattern makes up 52% of the spins' squared length, with the same weights.", "Spins at the conduction edge: the band's two branches lie within 1 meV of each other. Near Γ they have no splitting that is linear in k, or one with a coefficient under 0.05 eV Å. The fit gives about 0.042, which is too small to be resolved here.", "The remaining notes are on the crystal's structure and ground state.", "Another structure of this formula, one built by analogy with a form of Ca₂SiSe₄, in space group Pnma, lies 38 meV per atom below the crystal."]}, "run_times": {"this_property": ["r²SCAN single point (14 atoms, 24 k-points): 17 s on 4 vCPUs (Intel Xeon).", "r²SCAN single point (14 atoms, 120 k-points): 21 s on 16 vCPUs (Intel Xeon).", "r²SCAN single point with band energies (14 atoms, 24 k-points, bands at 84 k-points): 24 s on 16 vCPUs (Intel Xeon).", "r²SCAN single point with band energies, 2 runs (14 atoms, 24 k-points): 33 s (bands at 15 k-points) and 35 s (bands at 20 k-points) on 4 vCPUs (Intel Xeon).", "r²SCAN+SOC single point with band energies (14 atoms, 24 k-points, with a search for the band edges over many further k-points): 3.5 min on 16 vCPUs (Intel Xeon).", "Together these used 74 vCPU-minutes."]}}